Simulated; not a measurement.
{"formula": "TlBi3O4Cl2", "space_group": "Amm2", "property": "effective masses", "method": {"name": "r²SCAN+rVV10 without spin–orbit coupling or phonons, as the bare bands' conductivity masses, averaged over each edge's carriers at 300 K", "program": "The DFT code and BoltzTraP2 26.3.1", "known_error": "Without spin–orbit coupling, masses in compounds of Tl, Pb, Bi, Po or At can be far off, and in our tests on two lead chalcogenides were about four times the measured ones or more."}, "notes": ["A carrier's mass is the harmonic mean over directions.", "The distance to the next band is the least at one k-point, among the states within 0.1 eV of the edge.", "Spin–orbit coupling on its heavy atoms can change the masses markedly.", "Coordinates of k are in the reciprocal axes of the conventional cell.", "The remaining notes are on the crystal's structure and ground state.", "The gap in r²SCAN+rVV10 is typically 20 to 30% too narrow, by our tests.", "With spin–orbit coupling a gap in r²SCAN+rVV10 is usually too narrow, so it needn't be nearer the real one than the gap without."], "values": {"electron_mass_mₑ": 0.37, "electron_masses_by_direction_mₑ": {"along b": 0.3, "along a": 0.31, "along c": 0.66}, "electron_density_of_states_mass_mₑ": 0.38, "effective_density_of_conduction_states_at_300_K_per_cm3": 5.9e+18, "conduction_bottom_at": "Γ", "distance_to_the_next_conduction_band_eV": 0.96, "hole_mass_mₑ": 2.2, "hole_masses_by_direction_mₑ": {"along a": 1.2, "along b": 2.1, "along c": 15}, "hole_density_of_states_mass_mₑ": 4.5, "effective_density_of_valence_states_at_300_K_per_cm3": 2.4e+20, "valence_top_at": "near k = (0.5, 0.5, 0)", "distance_to_the_next_valence_band_eV": 0.81}, "structure": {"cell": {"a": 5.56, "b": 5.54, "c": 12.682}, "sites": [["Tl", "2a", 0, 0, 0], ["Bi", "2a", 0, 0, 0.2784], ["Bi", "2b", 0.5, 0, 0.4565], ["Bi", "2b", 0.5, 0, 0.7791], ["O", "8f", 0.2607, 0.24, 0.3673], ["Cl", "2a", 0, 0, 0.6511], ["Cl", "2b", 0.5, 0, 0.1385]], "relaxed_in": "r²SCAN+rVV10", "starting_structure": "a calculated one, made by putting other elements into a structure from the Materials Project or the Crystallography Open Database and relaxing it with the learned potential PET-OMat"}, "ground_state": {"method": "r²SCAN+rVV10", "program": "dft", "energy_above_hull_meV_per_atom": 0, "magnetic_order": "none"}, "run_times": {"this_property": ["r²SCAN+rVV10 single point with band energies, 2 runs (10 atoms, 48 k-points): 6 s (bands at 1 k-point) and 39 s (bands at 62 k-points) on 4 vCPUs.", "r²SCAN+rVV10 single point with band energies, 5 runs (10 atoms, 48 k-points): from 5 s (bands at 88 k-points) to 33 s (bands at 320 k-points) on 16 vCPUs, summing to 96 s.", "BoltzTraP2, band interpolation and Boltzmann transport (10 atoms, 2 bands, 598 irreducible k-points): 17 s on 4 vCPUs (AMD EPYC).", "Together these used 30 vCPU-minutes."]}}